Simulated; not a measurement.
{"formula": "Hf4Ni3Ir", "space_group": "Pm", "property": "optical response and colour of a metal", "method": {"name": "r²SCAN", "program": "dft", "known_error": "In our tests on 21 metals, its reflectance near 633 nm missed the measured one by 4 percentage points in the median, but by 19 to 28 in copper, TiN and AuAl₂, and in an earlier test by 38 in VN."}, "notes": ["The spectrum is that of independent particles, without local fields or spin–orbit coupling. The free electrons' damping isn't calculated, but taken as 0.1 eV. The transitions between bands are smeared by 0.1 eV, and their lifetimes, which would smooth peaks and dips, are left out.", "A reflectance is a flat surface's at normal incidence, and the colour is that of its mirror reflection in daylight. They and ε are means over polarisations. The film is free-standing and has that mean ε, and the sunlight is AM1.5G. The sphere is far smaller than the wavelength, and a value for a range is a mean over photon energy.", "The lowest plasmon is taken as the first energy at which ε₁ rises through zero with an ε₂ under 2, or under 5 if that zero is sharp. The strongest peak of energy loss can lie far higher. Over 8 eV ε₁ often grazes zero, so the plasmon can be many eV wide, and another zero could have counted. Its energy hasn't been tested against measurement."], "structure": {"cell": {"a": 5.119, "b": 4.19, "c": 6.204, "beta": 90.08}, "sites": [["Hf", "1a", 0, 0, 0], ["Hf", "1a", 0.2211, 0, 0.505], ["Hf", "1b", 0.4999, 0.5, 0.1361], ["Hf", "1b", 0.7141, 0.5, 0.6477], ["Ni", "1a", 0.5021, 0, 0.8574], ["Ni", "1a", 0.6996, 0, 0.3735], ["Ni", "1b", 0.2141, 0.5, 0.7816], ["Ir", "1b", 0.0101, 0.5, 0.2826]], "relaxed_in": "r²SCAN", "starting_structure": "a guess, made by putting other elements into another crystal's structure, and relaxing or resizing it with learned potentials"}, "values": {"unscreened_plasma_energy_of_free_electrons_eV": 3.09, "least_unscreened_plasma_energy_over_polarisations_eV": 2.96, "polarisation_of_plasmon_and_onset": "none, as they are those of the mean ε", "lowest_plasmon_eV": 16.46, "interband_onset_eV": null, "reflectance_percent": {"450 nm": 49, "550 nm": 54, "633 nm": 54, "650 nm": 54}, "permittivity_at_633_nm": {"ε1": 2.1, "ε2": 22}, "interband_ε2": {"0.5 eV": 77, "0.75 eV": 50, "1 eV": 36, "1.25 eV": 28, "1.5 eV": 24, "2 eV": 22, "3 eV": 14, "5 eV": 11}, "colour_CIELAB": {"L*": 78, "a*": -2, "b*": 4, "C*": 5}, "sunlight_absorbed_by_an_opaque_piece_percent": 43, "daylight_through_a_10_nm_film_percent": 22, "width_of_hyperbolic_range_eV": 0.0, "absorption_of_a_small_sphere_in_water_um2_per_um3": {"400 to 700 nm": 14, "700 to 1350 nm": 5.3}, "mean_interband_ε2_from_800_to_2500_nm": 39}, "ground_state": {"method": "r²SCAN", "program": "dft", "energy_above_hull_meV_per_atom": 14, "magnetic_order": "none"}, "notes_on_the_results": {"notes": ["The free electrons' plasma energy is 3.09 eV (3.2 at 12° from a, 3.1 at 12° from c and 3.0 along b). The mean ε₁ first rises through zero at 1.39 eV, but with an ε₂ of 25 that is too damped to count as a plasmon. The lowest zero that is sharp, or has little loss, is the plasmon at 16.46 eV.", "The mean ε₂ of the transitions between bands is already over 1 at 0.3 eV, the lowest energy that is looked at, so no onset is given. A clear window, in which it stays under 1 just above the plasmon, is looked for only where the plasmon lies under 5 eV.", "At 633 nm, by axis, ε is −0.64 + 23i at 4° from c, 1.7 + 21i nearly perpendicular to the bc plane and 5.3 + 22i along b. Depending on the polarisation, the reflectance runs from 52 to 57%, a contrast of 5 points.", "The absorption of a small sphere of it in water has no strong, clear peak between 0.5 and 5 eV, but rises to 45 μm² per μm³ by 5 eV. The sphere's plasmon needs ε₁ near −3.5 and a small ε₂.", "From 1.34 eV to 3.45 eV, ε₁ is negative for one polarisation and positive for another, and that is the widest of several such stretches. But to count as hyperbolic it has to be larger in size than ε₂ in both, and no such range is 0.05 eV wide. Within that stretch it comes nearest at 2.60 eV, where ε is −2.6 + 16i at 29° from c and 2.4 + 14i along b."]}, "run_times": {"this_property": ["r²SCAN single point with independent-particle optics (8 atoms, 420 k-points, 210-point k-mesh for the optics, 170 bands, k·p interpolation between the k-points): 2.6 min on 4 vCPUs (AMD EPYC)."]}}